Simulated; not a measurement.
{"formula": "BaGe", "space_group": "Cmcm", "property": "surface energy and work function", "of": {"face": "(0 0 1)", "termination": "half a plane of BaGe, with BaGe at 2.16 Å beneath it as cut"}, "method": {"name": "r²SCAN on a slab", "program": "dft", "known_error": "In our r²SCAN tests, work functions were 0.2 eV too low on average and up to 0.7 (37 faces of 16 crystals), and five elements' mean surface energies within 21% of measurement; compounds' are untested."}, "notes": ["Those differ slightly, which adds to the error of any difference between the runs, and can by itself fail a check.", "The surface stress is rough: in our test on one face of a metal, it went from 0.8 to 1.9 N/m with the mesh and the thickness.", "The cut leaves half of one plane on each side, and a face that ends in a whole plane can have very different values.", "The cut breaks 16.3 Ba–Ba (3.94 to 4.32 Å), 16.3 Ba–Ge (3.45 to 3.51 Å) and 3.3 Ge–Ge (2.65 Å) bonds per nm², for the two new faces together.", "The slab is bare and stoichiometric. A learned potential (PET-OMat) chose its cut and starting positions, from which r²SCAN relaxed it. A reconstruction may have been missed, and no other thickness was tried."], "values": {"surface_energy_J_per_m2": 0.55, "work_function_eV": 2.49, "tensile_surface_stress_averaged_over_directions_N_per_m": 0.6, "outer_atoms_move_out_from_slab_middle_A": {"Ba": -0.03, "Ge": -0.33}}, "structure": {"cell": {"a": 5.08, "b": 12.061, "c": 4.322}, "sites": [["Ba", "4c", 0, 0.1365, 0.25], ["Ge", "4c", 0, 0.4361, 0.25]], "relaxed_in": "r²SCAN", "starting_structure": "a measured one from the Crystallography Open Database", "slab": {"atoms": 32, "thickness_A": 17.3, "surface_cell": {"a": 6.54, "b": 9.72, "gamma": 74.5}}}, "ground_state": {"method": "r²SCAN", "program": "dft", "energy_above_hull_meV_per_atom": 0, "magnetic_order": "none"}, "notes_on_the_results": {"notes": ["The slab has a gap of 0.11 eV, at whose middle the Fermi level is taken.", "Another cut of this face gives 0.49 J/m²."]}, "run_times": {"this_property": ["The learned potential PET-OMat, first guess at the structure, which DFT may not use (4 atoms): 10 s on 4 vCPUs (Intel Xeon).", "The learned potential PET-OMat, screening and relaxations of candidate slabs, 3 runs (at most 112 atoms): from 21 s (1 face) to 41 s (12 faces) on 16 vCPUs, summing to 86 s.", "r²SCAN relaxation in a fixed cell (12 atoms, 72 k-points, cell with vacuum, 4 steps): 35 s on 4 vCPUs (AMD EPYC).", "r²SCAN relaxation in a fixed cell, 3 runs (cell with vacuum): from 22 s (12 atoms, 54 k-points, 5 steps) to 3.0 min (32 atoms, 24 k-points, 4 steps) on 16 vCPUs, summing to 3.9 min.", "r²SCAN single point (12 atoms, 143 k-points, cell with vacuum): 85 s on 4 vCPUs (Intel Xeon Platinum 8488C).", "r²SCAN single point (12 atoms, 117 k-points, cell with vacuum): 23 s on 16 vCPUs (AMD EPYC).", "r²SCAN single point, 3 runs (4 atoms): from 18 s (1,573 k-points) to 30 s (1,638 k-points) on 4 vCPUs, summing to 72 s.", "r²SCAN single point, 3 runs: from 18 s (8 atoms, 810 k-points) to 93 s (32 atoms, 54 k-points, cell with vacuum) on 16 vCPUs, summing to 2.9 min.", "r²SCAN single point with band energies (32 atoms, 54 k-points, bands at 17 k-points, cell with vacuum): 2.1 min on 16 vCPUs (AMD EPYC).", "Together these used 3.1 vCPU-hours.", "These runs were for 4 cuts of its faces together."]}}